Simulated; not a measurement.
{"formula": "Sr3MoO6", "space_group": "C2/m", "property": "lattice thermal conductivity", "of": {"temperature_K": 300}, "method": {"name": "harmonic phonons by finite displacements in r²SCAN", "program": "Our DFT code for the forces and phonopy 4.13 for the interpolation, with our own scripts for the force constants and sums", "known_error": "In our tests of r²SCAN, 11 of 136 crystals with a measured structure had an imaginary mode, and in 7 crystals whose lowest mode was at 20i to 73i cm⁻¹, VASP's lay within 9 cm⁻¹ of it."}, "notes": ["Wavevectors q are in the reciprocal axes of the conventional cell.", "The remaining notes are on the crystal's structure and ground state.", "The gap in r²SCAN is typically 20 to 30% too narrow, by our tests."], "caution": "Some of these results are doubtful; see the notes after them.", "structure": {"cell": {"a": 10.072, "b": 5.887, "c": 5.981, "beta": 123.44}, "sites": [["Sr", "2a", 0, 0, 0], ["Sr", "4i", 0.2442, 0, 0.7227], ["Mo", "2d", 0, 0.5, 0.5], ["O", "4i", 0.2882, 0, 0.1796], ["O", "8j", 0.064, 0.271, 0.3481]], "relaxed_in": "r²SCAN", "starting_structure": "a calculated one from the Alexandria database"}, "values": {"conductivity_W_per_m_K": null}, "ground_state": {"method": "r²SCAN", "program": "our DFT code", "energy_above_hull_meV_per_atom": 32, "magnetic_order": "none"}, "notes_on_the_results": {"notes": ["No conductivity was calculated, since the Boltzmann equation needs every phonon to be real.", "There are imaginary modes at 4 of the 6 wavevectors that were calculated. The lowest calculated mode is 82i cm⁻¹ at the zone-boundary point q = (1, 0, 0). It has 54% of its kinetic energy on Sr and 46% on O, and moves the atoms mostly along b. O moves furthest. So the crystal would distort at 0 K, unless zero-point motion prevents it. Heat can make such a structure stable, which harmonic phonons can't show.", "The remaining notes are on the crystal's structure and ground state.", "The crystal lies 32 meV per atom above another structure of this formula, one built by analogy with a form of Sr₃WO₆, in space group P1."]}, "run_times": {"this_property": ["Our DFT code, r²SCAN single point, 23 runs (10 atoms, 128 k-points): 15 to 26 s each on 4 vCPUs (AMD EPYC), summing to 7.8 min.", "Our DFT code, r²SCAN single point, 64 runs (20 atoms, 64 k-points): 11 to 20 s each on 16 vCPUs (AMD EPYC), summing to 15 min.", "Our DFT code, r²SCAN DFPT permittivity and Born charges with their ground state (10 atoms, 5×5×5 k-mesh, further k-points of its own for the field's response): 14 s on 16 vCPUs (AMD EPYC).", "phonopy, phonon spectrum and thermal properties from given force constants (10 atoms): 3 s on 4 vCPUs (Intel Xeon).", "phonopy, phonon density of states from given force constants (10 atoms): 2 s on 4 vCPUs (Intel Xeon).", "Together these used 4.5 vCPU-hours."]}}